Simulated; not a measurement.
{"formula": "SrAg4Ga", "space_group": "Cmmm", "property": "Bader charges", "method": {"name": "r²SCAN, with Bader's analysis of the density", "program": "our DFT code", "known_error": "In our tests on over 100 crystals, our DFT code's and VASP's mean charges of an element differed by 0.01 e in the median, and by about 0.3 e at most, in perchlorates, where our DFT code's match a calculation with all the electrons."}, "notes": ["A Bader charge is not an oxidation state: in a salt it's usually smaller, and in an alloy it also counts how the atoms share the space.", "Our own script averages the atoms' charges, and gives any maximum of the density on a bond between two like atoms of a non-metal or metalloid to those atoms.", "Electrons between the atoms, as in an electride, count as an atom's unless the density has a maximum there."], "structure": {"cell": {"a": 5.828, "b": 9.49, "c": 4.562}, "sites": [["Sr", "2a", 0, 0, 0], ["Ag", "4f", 0.25, 0.25, 0.5], ["Ag", "4i", 0, 0.3445, 0], ["Ga", "2c", 0.5, 0, 0.5]], "relaxed_in": "r²SCAN", "starting_structure": "a calculated one, made by putting other elements into a structure from the Materials Project or the Crystallography Open Database and relaxing it with the learned potential PET-OMat"}, "values": {"mean_charges_e": {"Sr": 1.42, "Ag": -0.35, "Ga": 0.0}, "mean_basin_volumes_Å3": {"Sr": 19.7, "Ag": 21.8, "Ga": 19.4}}, "ground_state": {"method": "r²SCAN", "program": "our DFT code", "energy_above_hull_meV_per_atom": 17, "magnetic_order": "none"}, "run_times": {"this_property": ["Our DFT code, r²SCAN single point with Bader charges (6 atoms, 756 k-points): 23 s on 4 vCPUs (AMD EPYC)."]}}